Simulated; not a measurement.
{"formula": "Tl2Hf(BO3)2", "space_group": "R-3m", "property": "spin–orbit splittings at the band edges", "method": {"name": "r²SCAN with spin–orbit coupling", "program": "dft", "known_error": "In our tests on 11 semiconductors with no atom heavier than tellurium, r²SCAN's split-off energies were typically 5% under the measured ones (in Carrier and Wei, arXiv:cond-mat/0403409), while its gaps are usually too narrow, and its spin splittings have had only one test against measurement (Sakano et al., arXiv:1205.3005)."}, "notes": ["The bands, and so the gap, were made self-consistent with spin–orbit coupling, with no atom moved.", "The crystal has an inversion, which with time reversal keeps every level twofold, so no band's spins are split.", "Coordinates of k are in the reciprocal axes of the conventional cell.", "The remaining notes are on the crystal's structure and ground state.", "The gap in r²SCAN+rVV10 is typically 20 to 30% too narrow, by our tests.", "With spin–orbit coupling a gap in r²SCAN+rVV10 is usually too narrow, so it needn't be nearer the real one than the gap without."], "caution": "The crystal's structure or ground state is in some doubt; see the notes after the results.", "structure": {"cell": {"a": 5.283, "c": 18.94}, "sites": [["Tl", "6c", 0, 0, 0.211], ["Hf", "3a", 0, 0, 0], ["B", "6c", 0, 0, 0.3964], ["O", "18h", 0.1501, 0.8499, 0.6026]], "relaxed_in": "r²SCAN+rVV10", "starting_structure": "a calculated one, made by putting other elements into a structure from the Materials Project or the Crystallography Open Database and relaxing it with the learned potential PET-OMat"}, "values": {"r²SCAN_gap_without_the_coupling_eV": 4.02, "r²SCAN_gap_with_the_coupling_eV": 3.77, "valence_top_at": "Γ", "conduction_bottom_at": "near k = (0, 0.31, 1.23)", "valence_spin_splitting_meV": 0, "valence_spin_splitting_coefficient_α_eV_Å": 0, "conduction_spin_splitting_meV": 0, "conduction_spin_splitting_coefficient_α_eV_Å": 0}, "ground_state": {"method": "r²SCAN+rVV10", "program": "dft", "energy_above_hull_meV_per_atom": 0, "magnetic_order": "none"}, "notes_on_the_results": {"notes": ["Without the coupling, neither edge is a threefold level that lies clear of the other bands, so no split-off energy is given.", "The remaining notes are on the crystal's structure and ground state.", "The crystal's strongest bonds, judged by their lengths, formed layers before its relaxation, and now form a three-dimensional network."]}, "run_times": {"this_property": ["r²SCAN single point, 2 runs (11 atoms): 6 s (108 k-points) and 8 s (245 k-points) on 4 vCPUs (Intel Xeon).", "r²SCAN single point with band energies, 4 runs (11 atoms, 108 k-points): from 6 s (bands at 12 k-points) to 11 s (bands at 61 k-points) on 4 vCPUs (Intel Xeon), summing to 33 s.", "r²SCAN+SOC single point with band energies (11 atoms, 108 k-points, with a search for the band edges over many further k-points): 12 s on 16 vCPUs (AMD EPYC).", "Together these used 6.3 vCPU-minutes."]}}